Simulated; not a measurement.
{"step": "Ni(CH2CHCH2)2* → Ni(CH2CHCH2)(CH2CHCH)* + H*", "covered_by": "C2H5*, 5 in the cell, or 5.3 a nm²", "face": "NiAl(110)", "about": "Part of a network of reactions for the thermal atomic layer deposition of NiAl on itself. The slab was cut from the crystal at rev-vdW-DF2's lattice (a = 2.881 Å), and is 6.2 Å thick, with its lowest 50% of atoms held and Al and Ni outermost. In rev-vdW-DF2 it had the lowest surface energy of 8 endings of 5 low-index faces that aren't polar, each in its smallest cell, at chemical potentials midway between those of the film's equilibria with its two neighbouring solids. In rev-vdW-DF2's tests of this slab with Cl, CO and an adatom, a finer k-mesh than the energies' moved an energy of adsorption by up to 0.02 eV (1.2%), a wider cell (where the site was the same) by 0.01 eV (1.1%), and more held layers by 0.04 eV (2.9%), where the percentages are of those energies' mean size.", "method": "Plane-wave PAW DFT in our DFT code. rev-vdW-DF2 made the structures and vibrations, from starts that learned potentials proposed, and r²SCAN+rVV10, optB88-vdW and RPBE are single points on those structures. optB88-vdW is close kin to rev-vdW-DF2, so their agreement shows little. RPBE has no dispersion, so it binds large fragments too weakly, to the slab and to each other. A star marks what is adsorbed. Energies are electronic, with no zero-point energy unless they say so. PET-MAD ran with D3 dispersion. The slab is Al32Ni32, with its lowest 32 atoms held, in a cell of 0.94 nm² by 25 Å, with a dipole correction. Its k-mesh is 2×2 shifted for structures and 3×3 for energies, which are extrapolated from a Gaussian smearing of 0.2 eV. Each energy had a search for lower electronic states. rev-vdW-DF2's also tested for a magnet, and the other methods have spin only where it found one. In a bond or a structure the slab's atoms are marked (s) and the layer's (l), and z is from the slab's highest atom under the layer alone. Atoms count as bonded within 1.22 times the sum of their covalent radii plus 0.1 Å, and hollows of different stacking aren't told apart. Wavenumbers are with the slab held still, so by the reduced mass the stretch of a bond to one of its atoms is too low, by up to about half where that atom is much the lighter. The layer is held still too, so the stretch of a heavy atom's bond to one of its light atoms can be several times too low. The layer's copies are spectators, and whatever the equation names is added to them. Every structure has that same count, which stay whole on the slab but are arranged anew, and its energy is taken against the layer alone, as its own search arranged it, which needn't be the lowest way. What is added can squeeze the spectators into the rest of a small cell, which can cost more than on a wide face at this coverage. Only a metal atom that is added, bare or in a complex, may bond to spectators, and not if one of its ligands is their like. Any other bond to one counts as another species, and so as another step. Whether such a layer would form, or last at a process's temperature, isn't tested here. Each reactant and product is at its lowest found, in a cell of its own with the whole layer. But Ni(CH2CHCH2)2* was sought by landing the free molecule, so a lower form may lie behind a barrier. A path may pass through such a form, and the values still count from the given one.", "the_layer_alone_in_rev-vdW-DF2": {"copies_by_their_bonds": {"C to 1 Al": 4, "C to 1 Al and 1 Ni": 1}}, "search": "The learned potential PET-MAD began 18 scans and 40 guesses with the bonds half made, tried tops in 64 further arrangements of the spectators, and refined the lowest. DFT tried 3 of its lowest paths, and a lower one may exist. Moves between sites, of the spectators too, are taken to be faster than the step.", "known_errors": ["Against 15 barriers of small molecules on Ru, Rh, Ir and NiAl, derived from measurements (three are those of functionals that match molecular beams, one of them RPBE), the mean absolute error was 0.41 eV (46% of the mean size) in rev-vdW-DF2, 0.50 (55%) in r²SCAN+rVV10, 0.35 (39%) in optB88-vdW and 0.16 (18%) in RPBE. On average rev-vdW-DF2 put the 7 from the gas 0.56 eV (77%) too low, the 5 splittings on the surface 0.29 eV (31%) too low and the 3 recombinations 0.28 eV (22%) too high. In rev-vdW-DF2, 29 differences between them of over 0.2 eV (0.87 on average) were 58% off, and 86% had the right sign. So rev-vdW-DF2 missed our pass mark (0.2 eV and 25%, with differences under 50% off and 85% right in sign). RPBE met it. Trends between faces are barely tested. No measured case had a halogen, a precursor or a large ligand, or was on Mo or a silicide.", "In all 26 whole reactions that were checked against tabulated enthalpies (of metal halides, carbonyls and RuO₄), all four methods put the way from the gaseous precursor to the film too far uphill, by a mean 1.6 to 1.9 eV a molecule (47% to 57% of the mean size). Their spread doesn't show this error, and how it's shared among the steps is unknown.", "That check is of clean faces. Among spectators only two values were checked, water's binding among O on Ru and CO's barrier to burning among O on Rh (with 0.44 of a layer, against the measured 0.5), and the mean absolute error was 0.18 eV (20% of the mean size) in rev-vdW-DF2, 0.33 (37%) in r²SCAN+rVV10, 0.18 (21%) in optB88-vdW and 0.27 (30%) in RPBE. These are too few for a pass.", "A lower arrangement may exist. A fragment that is no step's reactant has seldom had such a start.", "Of 161 random states and tops on covered faces, a search twice as long from another seed found one lower by over 0.1 eV for 29 (18%), by 1.12 eV at most, and only a higher one for 25. It found one for 1 of the 2 that had none.", "In 14 random cases with no spin in the narrower cells, VASP's r²SCAN+rVV10 gave the saddles' heights over their two ends within 0.008 eV of this program's on average (1.0% of their mean size), and 0.04 eV at worst."], "outcome": "The top is a saddle that was converged on DFT's forces, with a negative curvature along its mode. DFT relaxations from its two sides gave the structures before and after it. Those could stop at 0.05 eV/Å, so either may be a shelf and no true minimum.", "top_above_the_reactants_eV": {"covered": {"rev-vdW-DF2": 1.67, "r²SCAN+rVV10": 1.48, "optB88-vdW": 1.79, "RPBE": 3.55, "range": "2.07 eV, 98% of their mean size (0.31 eV without RPBE)"}, "clean": {"rev-vdW-DF2": 0.64, "r²SCAN+rVV10": 0.57, "optB88-vdW": 0.77, "RPBE": 0.75}}, "top_above_the_free_molecule_eV": {"covered": {"rev-vdW-DF2": 1.2, "r²SCAN+rVV10": 0.87, "optB88-vdW": 1.23, "RPBE": 3.89, "range": "3.02 eV, 168% of their mean size (0.36 eV without RPBE)", "signs": "agree"}, "clean": {"rev-vdW-DF2": -0.32, "r²SCAN+rVV10": -0.53, "optB88-vdW": -0.22, "RPBE": 1.31}}, "rise_of_the_top_from_the_clean_face_eV": {"rev-vdW-DF2": 1.52, "r²SCAN+rVV10": 1.39, "optB88-vdW": 1.46, "RPBE": 2.58, "range": "1.19 eV, 68% of their mean size (0.13 eV without RPBE)", "signs": "agree"}, "rates": {"about": "By transition-state theory, at kT/h over the highest in free energy of the top and the two sides, with no tunnelling, diffusion or count of equivalent paths. Where two fragments meet, a constant is per site, and is to be multiplied by both coverages. The adsorbate's atoms vibrate harmonically on a rigid slab, with imaginary modes and those under 50 cm⁻¹ raised to that, which understates the entropy of what is loosely bound. They leave out the layer's own vibrations and the entropy of its arrangements. The products apart have no energy here, so no rise to them is counted.", "°C": [200, 300, 400], "forward": {"rev-vdW-DF2_zero_point_change_to_the_top_eV": -0.17, "rev-vdW-DF2_prefactor_over_the_top_at_300_°C_per_s": "1.9e+11", "log10_rate_constant_per_s": {"rev-vdW-DF2": [-4.8, -2.0, 0.1], "r²SCAN+rVV10": [-2.7, -0.3, 1.5], "optB88-vdW": [-6.1, -3.0, -0.9], "RPBE": [-24.8, -18.5, -14.0], "range": [22.1, 18.2, 15.5], "range_without_RPBE": [3.4, 2.7, 2.4]}}, "from_the_gas": {"about": "Of an ideal gas that is trapped at every collision, and then either leaves or takes this step, on 15 sites a nm². It assumes a free way to where the path begins, which may be a ready hole in the layer, so the real chance may be orders of magnitude lower.", "collisions_per_site_and_s_at_10_Pa": [6800.0, 6200.0, 5700.0], "log10_chance_per_collision_if_the_way_in_is_free": {"rev-vdW-DF2": [-16.8, -14.6, -13.0], "r²SCAN+rVV10": [-13.2, -11.6, -10.5], "optB88-vdW": [-17.1, -14.9, -13.3], "RPBE": [-45.4, -38.2, -33.1], "range": [32.2, 26.6, 22.6], "range_without_RPBE": [3.9, 3.3, 2.8]}}}, "in_rev-vdW-DF2": {"apart": {"Ni(CH2CHCH2)2*": "it lies clear of the slab"}, "along_the_path": {"before": {"eV_against_the_top_on_the_structures_mesh": -0.44, "parting_C7–H8_Å": 1.14, "bonded": "Ni to 2 Al and 1 Ni; C to 1 Al and 2 Ni; H to 1 Ni"}, "top": {"eV_against_the_top_on_the_structures_mesh": 0.0, "parting_C7–H8_Å": 1.71, "bonded": "Ni to 2 Al and 1 Ni; C to 1 Al and 2 Ni; H to 1 Ni"}, "after": {"eV_against_the_top_on_the_structures_mesh": -0.13, "parting_C7–H8_Å": 2.3, "bonded": "Ni to 2 Al and 1 Ni; C to 1 Al and 2 Ni; H to 2 Al and 1 Ni; H to 1 Ni"}}, "at_the_top": {"bonds_to_the_slab_Å": {"Ni1–Ni(s)": [2.37], "Ni1–Al(s)": [2.51, 2.6], "C7–Ni(s)": [1.99, 2.14], "C7–Al(s)": [2.13], "H8–Ni(s)": [1.51]}, "own_bonds_Å": {"Ni1–C2": 1.98, "Ni1–C5": 2.23, "C2–C5": 1.41, "C5–C7": 1.45, "C10–C13": 1.35, "Ni1–C15": 1.99, "C13–C15": 1.46}, "bader_charge_e": -1.19, "bader_charges_e": {"Ni1": -0.04, "C2": -0.1, "C5": -0.08, "C7": -0.67, "C10": -0.07, "C13": -0.03, "C15": -0.14}, "work_function_eV": {"the_layer_alone": 4.17, "with_it": 3.95}, "wavenumbers_cm-1": "703i 82 88 103 106 136 145 160 182 227 246 273 335 389 432 459 479 536 625 632 707 740 807 848 879 922 927 961 966 973 1005 1059 1168 1188 1227 1286 1363 1390 1430 1446 1581 1810 2679 2989 3006 3018 3021 3048 3072 3102 3129", "to_the_nearest_spectators_Å": ["H6–H(l) 1.82", "H16–H(l) 2.01", "H9–H(l) 2.02"], "structure_Å": "Ni1 0.00 0.00 1.49; C2 1.57 -0.67 2.50; H3 2.46 -0.34 1.97; H4 1.55 -0.40 3.56; C5 0.99 -1.90 2.13; H6 0.42 -2.42 2.91; C7 1.30 -2.67 0.95; H8 3.00 -2.48 0.81; H9 1.31 -3.77 1.23; C10 -2.41 0.13 4.21; H11 -2.84 -0.62 4.88; H12 -3.11 0.83 3.75; C13 -1.08 0.18 3.98; H14 -0.45 -0.55 4.51; C15 -0.40 1.11 3.10; H16 -1.03 1.92 2.72; H17 0.55 1.50 3.49; Al(s) 1.57 0.41 -0.43; Al(s) -0.09 -1.79 -0.39; Ni(s) -0.94 0.50 -0.63; Ni(s) 2.47 -2.00 -0.52; Ni(s) 0.79 -4.09 -0.57; H(l) -1.30 -2.92 2.56; H(l) -2.80 1.72 1.81; H(l) 2.33 -5.45 1.69"}}, "notes": ["Ni(CH2CHCH2)2* is bound differently on the clean face (Ni to 2 Al and 2 Ni; C to 1 Al (×2)), so the two faces' values are of unlike states.", "The two faces' tops are bound in unlike ways, so their difference includes a change of path.", "In RPBE the reactant lies above the free molecule at this structure, so barriers and rates from that state mean little there."], "run_times": ["a search for a fragment's layers with the learned potential PET-MAD (148 atoms): 3,799 s on 16 vCPUs (AMD EPYC).", "anneals by molecular dynamics, and relaxations with a learned potential, and not DFT (99 atoms): 113 s on one shared H100.", "relaxations with a learned potential, and not DFT (99 atoms): 2 s on one shared H100.", "rev-vdW-DF2 relaxation of a slab in our DFT code, 5 runs (99 atoms): 65 to 236 s each on 16 vCPUs (AMD EPYC, Intel Xeon).", "rev-vdW-DF2 single point on a slab in our DFT code, with a search for lower electronic states, 3 runs (99 to 116 atoms): 18 to 295 s each on 16 vCPUs (AMD EPYC, Intel Xeon).", "a search for a fragment's poses with the learned potential PET-MAD (81 atoms): 449 s on 16 vCPUs (AMD EPYC).", "a search for a step's saddles with the learned potential PET-MAD, 2 runs (81 to 116 atoms): 453 to 1,772 s each on 16 vCPUs (AMD EPYC).", "a search for a fragment's poses among spectators with the learned potential PET-MAD (116 atoms): 1,798 s on 16 vCPUs (AMD EPYC).", "rev-vdW-DF2 search for a saddle and its ends in our DFT code, with the learned potential PET-MAD choosing the steps (116 atoms): 512 s on 16 vCPUs (AMD EPYC).", "r²SCAN+rVV10 single point on a slab in our DFT code, with a search for lower electronic states, 2 runs (99 to 116 atoms): 104 to 528 s each on 16 vCPUs (AMD EPYC, Intel Xeon).", "optB88-vdW single point on a slab in our DFT code, with a search for lower electronic states, 2 runs (99 to 116 atoms): 35 to 40 s each on 16 vCPUs (AMD EPYC).", "RPBE single point on a slab in our DFT code, with a search for lower electronic states, 2 runs (99 to 116 atoms): 23 to 54 s each on 16 vCPUs (AMD EPYC, Intel Xeon).", "rev-vdW-DF2 force constants of an adsorbate by finite differences in our DFT code, 3 runs (116 atoms): 320 to 792 s each on 16 vCPUs (AMD EPYC, Intel Xeon)."]}